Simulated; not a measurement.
{"formula": "YbAu", "space_group": "Pnma", "property": "relaxed structure and formation energy", "method": {"name": "r²SCAN", "program": "our DFT code", "known_error": "On alloys and other crystals with few anions or none in our tests, it missed measured formation enthalpies by 0.05 eV per atom and volumes by 1.5% on average."}, "notes": ["A learned potential took the relaxation's first steps, and DFT finished it. No distortion of lower symmetry was looked for, except any that an order of spins or orbitals brings, so the crystal may be unstable against one.", "The hull is built from a list of measured and predicted phases of these elements, in the same method. Most of those were relaxed by a learned potential and then loosely by DFT, which in a few left the potential's cell as it was.", "In our tests the cohesive energies of 22 transition metals missed by 0.4 eV per atom on average, and a compound carries its elements' errors in proportion.", "The states at the Fermi level are averaged over about 0.1 eV.", "The formation energy is relative to fcc Yb and fcc Au.", "r²SCAN binds trivalent Yb too weakly, by about 0.6 eV for each Yb atom beyond its usual error, and divalent YbCl₂ by 0.4, in our tests against measurement. It also puts Yb's filled 4f levels too high, which narrows the gap of a compound of divalent Yb or closes it."], "values": {"formation_energy_eV_per_atom": -0.946, "energy_above_hull_meV_per_atom": 0, "cohesive_energy_eV_per_atom": 3.67, "band_gap_eV": 0.0, "states_at_fermi_level_per_eV_per_atom": 0.79, "unenhanced_sommerfeld_coefficient_mJ_per_K2_per_mol_of_atoms": 1.86, "density_g_per_cm3": 12.82, "volume_Å3_per_atom": 23.96, "magnetic_order": "none", "formation_energy_with_spin_orbit_eV_per_atom": -0.98, "band_gap_with_spin_orbit_eV": 0.0, "states_at_fermi_level_with_spin_orbit_per_eV_per_atom": null, "dimensions_of_bonding": 3, "is_polar": false, "nearest_neighbours_Å": {"Au–Au": 2.92, "Yb–Au": 3.01}, "neighbours": {"Yb": "7 Au at 3.01 to 3.12 Å", "Au": "2 Au at 2.92 Å and 7 Yb at 3.01 to 3.12 Å"}, "shortest_distances_of_other_pairs_Å": {"Yb–Yb": 3.81}, "lowest_mixture_of_other_formulas": [{"formula": "Yb5Au4", "space_group": "Pnma", "share_of_atoms": 0.562, "formation_energy_eV_per_atom": -0.893, "structure_is_from": "the Materials Project"}, {"formula": "Yb3Au4", "space_group": "R-3", "share_of_atoms": 0.438, "formation_energy_eV_per_atom": -0.911, "structure_is_by_analogy": true}], "energy_above_that_mixture_meV_per_atom": -45}, "measured": ["Measured on YbAu (Pm-3m): volume 22.62 Å³/atom (diffraction).", "Measured on YbAu (Pm-3m): volume 23.02 Å³/atom (diffraction)."], "structure": {"cell": {"a": 7.293, "b": 4.549, "c": 5.777}, "sites": [["Yb", "4c", 0.181, 0.25, 0.1402], ["Au", "4c", 0.0423, 0.25, 0.6497]], "relaxed_in": "r²SCAN", "before_relaxation": {"source": "a calculated one from the Materials Project", "space_group": "Pnma", "cell": {"a": 7.232, "b": 4.644, "c": 5.864}, "sites": [["Yb", "4c", 0.18, 0.25, 0.1388], ["Au", "4c", 0.045, 0.25, 0.6481]]}}, "notes_on_the_results": {"notes": ["The values with spin–orbit coupling rest on a further run, with no atom moved. All the others leave it out. In our tests on six compounds, our DFT code and VASP differed by 0.01 eV per atom on average in the coupling's effect on the formation energy. The states vary steeply with energy near the Fermi level, so their average can be far from the density at that level itself.", "Another structure of this formula, one built by analogy with a form of SrAu, in space group P2_1/m, lies 1 meV per atom above the crystal, which counts as a tie, and has nearly the same volume.", "The relaxed crystal is itself among the listed phases, one from the Materials Project, and the Materials Project or the COD lists a sample in its space group.", "No lower state came from starting with parallel or opposed spins."]}, "run_times": {"relaxation_and_ground_state": ["Our DFT code, r²SCAN single point, 10 runs (8 atoms): from 23 s (160 k-points, light settings) to 4.2 min (160 k-points, spin-polarised, light settings) on 4 vCPUs (AMD EPYC), summing to 17 min.", "Our DFT code, r²SCAN single point, 2 runs (16 atoms, 105 k-points, spin-polarised, light settings): 56 to 61 s each on 16 vCPUs (AMD EPYC).", "Our DFT code, r²SCAN relaxation, 2 runs (8 atoms): 26 s (200 k-points, 3 steps) and 64 s (180 k-points, 8 steps) on 16 vCPUs (AMD EPYC).", "Our DFT code, r²SCAN single point with band energies (8 atoms, 240 k-points, bands at 222 k-points): 20 s on 16 vCPUs (AMD EPYC).", "Our DFT code, r²SCAN single point with density of states (8 atoms, 96 k-points, 768-point k-mesh for the density of states): 32 s on 4 vCPUs (AMD EPYC).", "Our DFT code, r²SCAN+SOC single point with density of states (8 atoms, 96 k-points, 768-point k-mesh for the density of states): 3.6 min on 16 vCPUs (AMD EPYC).", "Together these used 3.2 vCPU-hours."]}}